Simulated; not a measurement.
{"formula": "Hf3Se", "space_group": "I-4", "property": "orbital make-up of the electronic states", "method": {"name": "r²SCAN, with Löwdin's projections of the states", "program": "our DFT code", "known_error": "In our tests on 61 crystals, our DFT code and VASP agreed within 0.05 eV on a centre and 1 point on a share nine times in ten, but another choice of orbitals often changes a share by 10 to 60% of itself, and typically moves a centre by 0.1 eV, or by 0.3 for an early metal's d and 0.7 for a metal's p."}, "notes": ["Our DFT code projects the states on free atoms' orbitals, made orthogonal by Löwdin's method, and our own script averages over energy, so counts and shares are approximate.", "A shell's centre is the mean energy of the middle 80% of its filled states, over all its element's atoms, and its marks are the means around their 10% and 90% points. Its count includes its share of the bonds, so a formally empty shell has one too.", "Energies are from the Fermi level, and states are counted down to −17 eV. A shell may have gaps between its marks, so its centre is a mean and needn't be a level. Weight in a distant band can pull a mark far out, and the centre too.", "Densities of states are of both spins, and are converged to about 5%, except beside narrow peaks and in dips. Those at the Fermi level are averaged over about 0.1 eV, so beside a steep edge they take in its tail.", "The rest of the states lies in shells that aren't named, such as most elements' outer s, or in no orbital, as between the atoms. Most metals' empty p shells aren't projected on, so their neighbours' counts and shares take in part of that weight.", "These states are calculated without spin–orbit coupling, which would split Hf 5d and Se 4p."], "values": {"filled_shells": {"Hf 5d": {"electrons_per_atom": 3.2, "centre_eV": -2.01, "lower_mark_eV": -6.6, "upper_mark_eV": -0.5}, "Se 4p": {"electrons_per_atom": 4.2, "centre_eV": -6.14, "lower_mark_eV": -7.3, "upper_mark_eV": -3.9}}, "states_at_the_fermi_level_per_eV_per_atom": 0.61, "mean_states_per_eV_per_atom_in_ranges_from_the_fermi_level": {"−1.5 to 0 eV": 0.82, "−0.3 to 0 eV": 0.59, "0 to 0.3 eV": 0.57, "0 to 1.5 eV": 0.67}, "shares_at_the_fermi_level_percent": {"Hf 5d": 84, "Se 4p": 3, "the rest": 13}, "states_at_the_fermi_level_per_eV_per_atom_of_its_element": {"Hf 5d": 0.69, "Se 4p": 0.079}}, "structure": {"cell": {"a": 10.959, "c": 5.318}, "sites": [["Hf", "8g", 0.0201, 0.1382, 0.2299], ["Hf", "8g", 0.085, 0.6034, 0.0315], ["Hf", "8g", 0.1825, 0.717, 0.5025], ["Se", "8g", 0.0363, 0.2109, 0.7258]], "relaxed_in": "r²SCAN", "starting_structure": "a calculated one from the Alexandria database"}, "ground_state": {"method": "r²SCAN", "program": "our DFT code", "energy_above_hull_meV_per_atom": 77, "magnetic_order": "none"}, "notes_on_the_results": {"notes": ["Within 1.5 eV of the Fermi level the density of states, per eV and atom and averaged over about 0.1 eV, is highest (1.28) at −1.45 eV. It stays above half of that from −2.23 to −0.48 eV, which reaches beyond those 1.5 eV. Within 1.5 eV of the Fermi level it is lowest (0.50) at +0.20 eV."]}, "run_times": {"this_property": ["Our DFT code, r²SCAN single point with density of states (16 atoms, 8×8×8 k-mesh, 14×14×14 k-mesh for the density of states): 13 min on 16 vCPUs (Intel Xeon)."]}}